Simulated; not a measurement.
{"formula": "La3PtAg2", "space_group": "Cmmm", "property": "orbital make-up of the electronic states", "method": {"name": "r²SCAN, with Löwdin's projections of the states", "program": "our DFT code", "known_error": "In our tests on 61 crystals, our DFT code and VASP agreed within 0.05 eV on a centre and 1 point on a share nine times in ten, but another choice of orbitals often changes a share by 10 to 60% of itself, and typically moves a centre by 0.1 eV, or by 0.3 for an early metal's d and 0.7 for a metal's p."}, "notes": ["Our DFT code projects the states on free atoms' orbitals, made orthogonal by Löwdin's method, and our own script averages over energy, so counts and shares are approximate.", "A shell's centre is the mean energy of the middle 80% of its filled states, over all its element's atoms, and its marks are the means around their 10% and 90% points. Its count includes its share of the bonds, so a formally empty shell has one too.", "Energies are from the Fermi level, and states are counted down to −12 eV, or −17 for La 5d. A shell may have gaps between its marks, so its centre is a mean and needn't be a level. Weight in a distant band can pull a mark far out, and the centre too.", "Densities of states are of both spins, and are converged to about 5%, except beside narrow peaks and in dips. Those at the Fermi level are averaged over about 0.1 eV, so beside a steep edge they take in its tail.", "The rest of the states lies in shells that aren't named, such as most elements' outer s, or in no orbital, as between the atoms. Most metals' empty p shells aren't projected on, so their neighbours' counts and shares take in part of that weight.", "The d shell of La is wide enough to take in part of the neighbours' states, so its weight in the filled states and at the Fermi level can be too high.", "The f shell of La is empty in the free atom, so its count is mixed in from other states, and its weight in the filled states and at the Fermi level depends much on the projection.", "These states are calculated without spin–orbit coupling, which would split Pt 5d."], "values": {"filled_shells": {"La 5d": {"electrons_per_atom": 2.2, "centre_eV": -2.08, "lower_mark_eV": -4.8, "upper_mark_eV": -0.2}, "La 4f": {"electrons_per_atom": 0.2, "centre_eV": -1.93, "lower_mark_eV": -4.7, "upper_mark_eV": -0.1}, "Pt 5d": {"electrons_per_atom": 8.9, "centre_eV": -3.42, "lower_mark_eV": -3.9, "upper_mark_eV": -2.7}, "Ag 4d": {"electrons_per_atom": 9.7, "centre_eV": -5.11, "lower_mark_eV": -5.3, "upper_mark_eV": -4.6}}, "states_at_the_fermi_level_per_eV_per_atom": 0.85, "mean_states_per_eV_per_atom_in_ranges_from_the_fermi_level": {"−1.5 to 0 eV": 0.54, "−0.3 to 0 eV": 0.83, "0 to 0.3 eV": 0.85, "0 to 1.5 eV": 1.16}, "shares_at_the_fermi_level_percent": {"La 5d": 63, "La 4f": 8, "Pt 5d": 4, "Ag 4d": 3, "the rest": 23}, "states_at_the_fermi_level_per_eV_per_atom_of_its_element": {"La 5d": 1.06, "La 4f": 0.13, "Pt 5d": 0.19, "Ag 4d": 0.074}}, "structure": {"cell": {"a": 5.228, "b": 15.969, "c": 7.608}, "sites": [["La", "4k", 0, 0, 0.2454], ["La", "8n", 0, 0.3245, 0.2283], ["Pt", "4i", 0, 0.1481, 0], ["Ag", "2b", 0.5, 0, 0], ["Ag", "2c", 0.5, 0, 0.5], ["Ag", "4j", 0, 0.1675, 0.5]], "relaxed_in": "r²SCAN", "starting_structure": "a calculated one from the Alexandria database"}, "ground_state": {"method": "r²SCAN", "program": "our DFT code", "energy_above_hull_meV_per_atom": 44, "magnetic_order": "none"}, "notes_on_the_results": {"notes": ["Within 1.5 eV of the Fermi level the density of states, per eV and atom and averaged over about 0.1 eV, is highest (1.91) at the upper end of that range. Within 1.5 eV of the Fermi level it is lowest (0.15) at the lower end of that range."]}, "run_times": {"this_property": ["Our DFT code, r²SCAN single point with density of states (12 atoms, 245 k-points, 1,521-point k-mesh for the density of states): 51 s on 16 vCPUs (AMD EPYC)."]}}